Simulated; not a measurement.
{"material": "amorphous Bi₆₇Zr₃₃ oxide", "family": "optical oxide films and glasses", "design": {"base": "Bi", "second": "Zr", "second_percent": 33, "third": null, "third_percent": 0, "fourth": null, "fourth_percent": 0}, "nominal_atomic_percent": {"Bi": 25.14, "O": 62.48, "Zr": 12.38}, "method": "One cell of this glass, which learned potentials quenched from the melt and DFT then relaxed. One cell's values scatter about the glass's. Springs kept the hot anions from pairing. So fast a quench leaves more disorder than a real glass has, and the composition may really crystallise or unmix. VASP then calculated the cells in r²SCAN+rVV10 at one k-point, without spin. A cell counts as relaxed if no force is over 0.15 eV/Å. A learned potential proposes how the ions follow a strain or a field, and directions in which it slides are pinned. That can leave one cell's modulus a fifth too high. The moduli are Voigt's averages, an upper bound. Neighbours are counted within 1.32 times the cation's usual distance to its three nearest anions, and their means are over the cations. The mean bond length averages each kind of bond's median. The formation energy is from the elements' crystals and molecules, whose runs had their own cutoff and k-meshes, with no correction. The electrons' responses are plain r²SCAN's. ε∞ and the Born charges are from our DFT code, by perturbation theory on a 3×3×3 mesh, and the ions' part of κ from its r²SCAN+rVV10 forces at one k-point. For the charges and the ions' part, our DFT code first relaxed each cell's atoms and volume again, in r²SCAN+rVV10. ε∞, the other values and any relaxed structure shown are of the cells as VASP had relaxed them. The spectrum is VASP's, of independent electrons on a 2×2×2 mesh, with the empty bands raised by HSE06's shift. Tauc's line is fitted where α is 30,000 to 200,000 per cm, and no gap is given where it ends well below the cells' lowest transitions. The index is at 633 nm, from our DFT code's ε∞, with that spectrum's dispersion.", "check_against_measurements": {"summary": "Against measurements on dense films and bulk glasses of oxides and oxynitrides, this method's mean error, and its root-mean-square error in a change, were: density 1% low and 5% (45 cases); Young's modulus 18% low and 21% (29 cases); index 1% high and 3% (34 cases); dielectric constant κ 3% low and 37% (76 cases); Tauc gap 13% low and 23% (31 cases, and 1 with no value). Over amorphous materials of all sorts, they were 1% high and 2% for 50 bond lengths, and 1% high and 13% for 53 coordination numbers. No formation energy or thermal conductivity was compared. Those cases had ε∞, the Born charges and the forces from VASP, so the index and κ with our DFT code's haven't been compared with measurements.", "properties": {"density": {"bar": "met", "least_change_taken_as_resolved": "12%"}, "Young's modulus": {"bar": "missed, with an error in a change of 21% (23% among films), against a bar of 11% and 64% for predicting no change", "least_change_taken_as_resolved": "26%"}, "refractive index": {"bar": "missed, with an error in a change of 4.1% among films, against a bar of 3.5% and 19% for predicting no change", "least_change_taken_as_resolved": "7%"}, "dielectric constant κ": {"bar": "missed, with an error in a change of 37% (45% among films), against a bar of 15% and 90% for predicting no change", "least_change_taken_as_resolved": "57%"}, "Tauc gap": {"bar": "missed, with an error in a change of 23%, against a bar of 9% and 39% for predicting no change", "least_change_taken_as_resolved": "26%"}, "mean bond length": {"bar": "missed, with an error in a change of 2.7% among films, against a bar of 2% and 22% for predicting no change", "least_change_taken_as_resolved": "4%"}, "mean coordination number": {"bar": "missed, with an error in a change of 13% (15% among films), against a bar of 10% and 69% for predicting no change", "least_change_taken_as_resolved": "17%"}}}, "known_limit": "In the comparison with measurements, five of nine films with much La or Zr had a calculated κ of 1.6 to 1.8 times the measured one, though two of LaLuO₃ had a third too little. So a rise in κ that comes from adding either may not be real.", "atoms_in_the_cell": {"Bi": 26, "O": 65, "Zr": 13}, "density_g_per_cm3": 7.534, "youngs_modulus_gpa": 58.371, "mean_coordination": 5.41, "mean_bond_length_angstrom": 2.212, "formation_energy_ev_per_atom": -2.159, "static_dielectric_constant": 24.122, "refractive_index": 2.331, "tauc_gap_ev": 3.269, "bulk_modulus_gpa": 42.306, "shear_modulus_gpa": 22.98, "electronic_dielectric_constant": 5.088, "hse06_gap_between_levels_at_gamma_ev": 3.464, "failures": [], "structure_from_the_learned_potential": {"cubic_cell_side_angstrom": 12.087, "positions_angstrom": {"Bi": [[1.733, 3.201, 11.87], [3.652, 3.541, 8.803], [8.828, 8.647, 7.473], [5.475, 6.246, 1.138], [7.841, 0.253, 10.195], [0.433, 3.731, 7.191], [6.596, 8.418, 4.177], [11.773, 7.096, 8.551], [10.123, 3.501, 10.47], [8.661, 8.383, 1.401], [6.486, 2.739, 6.679], [5.746, 2.813, 0.14], [1.064, 7.147, 0.82], [2.681, 0.82, 5.81], [0.392, 0.704, 8.984], [10.453, 10.252, 10.654], [11.776, 7.196, 4.744], [3.164, 7.825, 9.795], [9.015, 5.168, 6.722], [11.214, 1.445, 1.431], [4.315, 11.418, 9.687], [2.951, 8.092, 3.799], [8.035, 2.29, 3.559], [0.23, 10.184, 2.764], [0.98, 10.035, 6.994], [9.676, 4.898, 1.914]], "O": [[0.224, 2.517, 10.093], [1.492, 5.005, 1.311], [8.267, 0.361, 2.434], [4.796, 7.925, 11.677], [0.536, 7.954, 2.714], [9.073, 10.596, 5.834], [7.466, 10.124, 3.152], [9.797, 11.425, 8.759], [10.581, 3.556, 0.454], [9.521, 6.983, 8.74], [3.684, 2.194, 0.236], [1.567, 0.593, 0.737], [6.366, 9.804, 0.485], [4.812, 11.045, 2.188], [7.753, 7.207, 2.965], [11.331, 5.397, 3.052], [2.977, 4.054, 3.743], [4.684, 5.335, 8.506], [2.135, 8.897, 11.316], [5.626, 3.021, 9.846], [4.266, 6.885, 4.968], [10.777, 5.421, 10.291], [11.826, 5.976, 6.786], [8.173, 4.681, 10.856], [3.253, 1.337, 3.346], [2.856, 11.022, 6.683], [3.841, 11.114, 11.73], [0.58, 2.424, 2.622], [0.822, 0.356, 5.022], [10.208, 2.66, 3.062], [10.928, 1.506, 6.691], [5.028, 8.462, 2.746], [9.923, 6.668, 0.63], [1.588, 6.127, 4.435], [4.58, 9.329, 9.444], [6.172, 1.726, 4.711], [6.475, 0.514, 11.814], [9.106, 11.446, 11.665], [5.559, 4.007, 2.217], [5.374, 5.035, 11.544], [10.944, 8.644, 7.29], [1.017, 8.852, 5.265], [2.998, 7.528, 1.623], [9.219, 0.946, 4.869], [8.405, 7.1, 6.075], [10.29, 9.536, 3.254], [7.535, 4.519, 8.022], [7.301, 7.106, 0.258], [6.825, 10.561, 9.764], [0.29, 3.407, 5.105], [2.552, 4.384, 10.372], [8.675, 8.655, 10.949], [2.331, 4.646, 7.067], [6.975, 6.99, 9.74], [4.861, 3.874, 5.395], [2.149, 11.662, 9.779], [11.913, 11.807, 10.881], [8.027, 3.662, 5.475], [7.756, 1.122, 7.49], [11.946, 9.985, 0.654], [2.469, 10.408, 1.619], [5.513, 1.349, 1.997], [10.984, 0.057, 3.147], [1.749, 1.885, 7.508], [1.679, 8.475, 8.243]], "Zr": [[1.525, 10.921, 11.767], [3.375, 5.179, 5.412], [6.314, 5.005, 9.647], [9.36, 0.226, 6.957], [3.477, 0.446, 1.613], [11.368, 1.614, 4.646], [4.734, 2.77, 3.552], [1.021, 4.295, 3.18], [4.198, 9.387, 1.007], [9.166, 11.097, 3.825], [6.549, 8.763, 10.768], [8.927, 6.563, 10.741], [6.62, 11.63, 1.521]]}}, "structure_relaxed_by_dft": {"cubic_cell_side_angstrom": 11.907, "positions_angstrom": {"Bi": [[1.674, 3.266, 11.647], [3.491, 3.511, 8.695], [8.701, 8.576, 7.451], [5.378, 6.083, 1.177], [7.698, 0.308, 9.983], [0.336, 3.676, 7.149], [6.55, 8.165, 4.228], [11.654, 6.947, 8.432], [9.888, 3.354, 10.335], [8.518, 8.273, 1.39], [6.304, 2.708, 6.679], [5.725, 2.748, 0.072], [0.965, 7.056, 0.785], [2.653, 0.862, 5.725], [0.273, 0.669, 8.785], [10.291, 10.094, 10.603], [11.524, 7.224, 4.607], [3.145, 7.511, 9.602], [8.897, 5.116, 6.552], [11.259, 1.148, 1.099], [4.187, 11.155, 9.32], [2.903, 7.93, 3.761], [7.886, 2.35, 3.536], [0.342, 10.15, 2.84], [1.071, 9.908, 6.96], [9.559, 4.809, 1.967]], "O": [[0.121, 2.546, 9.823], [1.529, 4.873, 1.224], [8.17, 0.368, 2.39], [4.682, 7.814, 11.433], [0.641, 7.95, 2.715], [8.927, 10.429, 5.813], [7.392, 9.92, 3.138], [9.67, 11.36, 8.695], [10.366, 3.352, 0.524], [9.397, 6.784, 8.55], [3.616, 2.185, 0.177], [1.472, 0.512, 0.8], [6.336, 9.634, 0.446], [4.768, 10.867, 2.162], [7.752, 6.986, 2.966], [11.31, 5.508, 2.905], [3.007, 4.132, 3.611], [4.689, 5.199, 8.222], [1.86, 8.581, 11.013], [5.615, 2.897, 9.675], [4.339, 6.742, 4.971], [10.636, 5.26, 10.163], [11.593, 5.886, 6.623], [8.008, 4.605, 10.795], [3.128, 1.339, 3.247], [2.998, 10.891, 6.67], [3.724, 10.873, 11.452], [0.402, 2.407, 2.571], [0.776, 0.297, 5.013], [9.984, 3.152, 3.582], [10.756, 1.643, 6.631], [5.054, 8.224, 2.673], [9.848, 6.643, 0.581], [1.601, 6.119, 4.425], [4.527, 9.07, 9.166], [6.08, 1.688, 4.671], [6.271, 0.494, 11.597], [8.912, 11.308, 11.576], [5.611, 3.989, 2.275], [5.174, 4.933, 11.317], [10.838, 8.601, 7.283], [0.986, 8.898, 5.099], [2.969, 7.359, 1.572], [9.094, 0.944, 4.807], [8.22, 7.084, 5.969], [10.252, 9.382, 3.363], [7.565, 4.327, 7.982], [7.19, 6.997, 0.22], [6.66, 10.449, 9.51], [0.55, 3.323, 5.059], [2.397, 4.575, 10.186], [8.561, 8.555, 10.667], [2.254, 4.656, 7.141], [6.879, 6.883, 9.516], [4.545, 3.609, 5.476], [1.992, 11.196, 9.494], [11.737, 11.764, 10.799], [7.677, 3.727, 5.363], [7.596, 1.066, 7.455], [11.716, 9.867, 0.675], [2.444, 10.167, 1.542], [5.423, 1.346, 1.965], [10.797, 0.149, 3.023], [1.753, 1.866, 7.498], [1.771, 8.167, 7.947]], "Zr": [[1.515, 10.619, 11.508], [3.294, 5.138, 5.435], [6.244, 4.912, 9.494], [9.233, 0.278, 6.855], [3.452, 0.435, 1.532], [11.187, 1.7, 4.488], [4.644, 2.741, 3.507], [1.034, 4.227, 3.145], [4.206, 9.19, 1.024], [9.041, 10.931, 3.792], [6.42, 8.634, 10.523], [8.845, 6.444, 10.591], [6.579, 11.453, 1.474]]}}, "run_times": ["r²SCAN response to a field in our DFT code, 8 runs (96 to 104 atoms): 37 to 46 s each on one H100.", "r²SCAN+rVV10 relaxation in our DFT code, 4 runs (96 to 104 atoms): 67 to 233 s each on 8 vCPUs (AMD EPYC, Intel Xeon).", "r²SCAN+rVV10 force constants in our DFT code, along moves proposed by the learned potential PET-MAD-S 1.6, 4 runs (96 to 104 atoms): 181 to 323 s each on 8 vCPUs (AMD EPYC, Intel Xeon)."]}